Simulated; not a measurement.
{"formula": "V5CrAl2", "space_group": "I4/mmm", "property": "orbital make-up of the electronic states", "method": {"name": "r²SCAN, with Löwdin's projections of the states", "program": "our DFT code", "known_error": "In our tests on 61 crystals, our DFT code and VASP agreed within 0.05 eV on a centre and 1 point on a share nine times in ten, but another choice of orbitals often changes a share by 10 to 60% of itself, and typically moves a centre by 0.1 eV, or by 0.3 for an early metal's d and 0.7 for a metal's p."}, "notes": ["Our DFT code projects the states on free atoms' orbitals, made orthogonal by Löwdin's method, and our own script averages over energy, so counts and shares are approximate.", "A shell's centre is the mean energy of the middle 80% of its filled states, over all its element's atoms, and its marks are the means around their 10% and 90% points. Its count includes its share of the bonds, so a formally empty shell has one too.", "Energies are from the Fermi level, and states are counted down to −17 eV. A shell may have gaps between its marks, so its centre is a mean and needn't be a level. Weight in a distant band can pull a mark far out, and the centre too.", "Densities of states are of both spins, and are converged to about 5%, except beside narrow peaks and in dips. Those at the Fermi level are averaged over about 0.1 eV, so beside a steep edge they take in its tail.", "The rest of the states lies in shells that aren't named, such as most elements' outer s, or in no orbital, as between the atoms. Most metals' empty p shells aren't projected on, so their neighbours' counts and shares take in part of that weight.", "The remaining notes are on the crystal's structure and ground state.", "r²SCAN puts the magnetic metals Cr, Fe and Co too low in energy beside many of their compounds, so one that has been made can seem unstable, most of all where that element is among its competing phases.", "r²SCAN can give a metal moments that are too large, or that the real one lacks, and can choose the wrong order."], "values": {"filled_shells": {"V 3d": {"electrons_per_atom": 4.0, "centre_eV": -1.76, "lower_mark_eV": -3.5, "upper_mark_eV": -0.5}, "Cr 3d": {"electrons_per_atom": 5.2, "centre_eV": -1.86, "lower_mark_eV": -3.2, "upper_mark_eV": -0.8}, "Al 3p": {"electrons_per_atom": 2.5, "centre_eV": -3.14, "lower_mark_eV": -6.4, "upper_mark_eV": -1.0}}, "states_at_the_fermi_level_per_eV_per_atom": 0.58, "mean_states_per_eV_per_atom_in_ranges_from_the_fermi_level": {"−1.5 to 0 eV": 1.07, "−0.3 to 0 eV": 0.52, "0 to 0.3 eV": 0.59, "0 to 1.5 eV": 0.99}, "shares_at_the_fermi_level_percent": {"V 3d": 76, "Cr 3d": 8, "Al 3p": 2, "the rest": 14}, "states_at_the_fermi_level_per_eV_per_atom_of_its_element": {"V 3d": 0.71, "Cr 3d": 0.35, "Al 3p": 0.053}}, "structure": {"cell": {"a": 4.302, "c": 11.774}, "sites": [["V", "2a", 0, 0, 0], ["V", "8g", 0, 0.5, 0.1133], ["Cr", "2b", 0, 0, 0.5], ["Al", "4e", 0, 0, 0.2501]], "relaxed_in": "r²SCAN", "starting_structure": "a calculated one from the Alexandria database"}, "ground_state": {"method": "r²SCAN", "program": "our DFT code", "energy_above_hull_meV_per_atom": 99, "magnetic_order": "antiferromagnetic"}, "repeats": [{"of": "the analysis of the shells", "report": ["Our own script projected VASP's r²SCAN states of our DFT code's structure on free atoms' orbitals, made orthogonal by Löwdin's method, so counts and shares are approximate.", "Filled states per atom, of the shells that this analysis covers, with their centre, and in brackets their mean energies around the 10% and the 90% mark: V 3d, 4.0 electrons at −1.76 eV (−3.52 to −0.51); Cr 3d, 5.2 electrons at −1.86 eV (−3.25 to −0.84); Al 3p, 2.5 electrons at −3.15 eV (−6.42 to −1.00).", "Energies are from the Fermi level, and states are counted down to −17 eV. A shell may have gaps between its marks, and a little weight in a distant band can pull either one far out."]}, {"of": "the analysis of the Fermi level", "report": ["Our own script projected VASP's r²SCAN states of our DFT code's structure on free atoms' orbitals, made orthogonal by Löwdin's method, so counts and shares are approximate.", "States at the Fermi level, per eV and per atom of each element: V 3d 0.709, Cr 3d 0.348 and Al 3p 0.052. So the states there are 76% V 3d, 7% Cr 3d, 2% Al 3p and 14% in other orbitals.", "All the states, of both spins, per eV and atom: 0.581 at the Fermi level. Below it they average 0.521 over 0.3 eV and 1.072 over 1.5 eV, and above it 0.585 and 0.986.", "Within 1.5 eV of the Fermi level, and averaged over about 0.1 eV, that density is highest (1.72) at −1.35 eV, and stays above half of that from −2.43 to −0.48 eV, which reaches beyond those 1.5 eV. It is lowest (0.48) at −0.15 eV."]}], "notes_on_the_results": {"notes": ["Within 1.5 eV of the Fermi level the density of states, per eV and atom and averaged over about 0.1 eV, is highest (1.71) at −1.35 eV. It stays above half of that from −2.43 to −0.48 eV, which reaches beyond those 1.5 eV. Within 1.5 eV of the Fermi level it is lowest (0.48) at −0.15 eV."]}, "run_times": {"this_property": ["Our DFT code, r²SCAN single point with density of states (8 atoms, 9×9×9 k-mesh, 16×16×16 k-mesh for the density of states, spin-polarised): 52 s on 16 vCPUs (AMD EPYC)."]}}